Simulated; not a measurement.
{"formula": "Sr4As2N", "space_group": "I4/mmm", "property": "relaxed structure and formation energy", "method": {"name": "r²SCAN+rVV10", "program": "dft"}, "notes": ["A learned potential took the relaxation's first steps, and DFT finished it. No distortion of lower symmetry was looked for, except any that an order of spins or orbitals brings, so the crystal may be unstable against one.", "The hull is built from a list of measured and predicted phases of these elements, in the same method. Most of those were relaxed by a learned potential and then loosely by DFT, which in a few left the potential's cell as it was.", "The states at the Fermi level are averaged over about 0.1 eV.", "A label such as Sr1 counts that element's sites, in the structure's order.", "The formation energy is relative to fcc Sr (ferromagnetic in r²SCAN+rVV10, unlike the real metal; the moments lower that metal by about 8 meV per Sr atom), grey As and N₂ molecules.", "Our list of phases has no other structure of this formula, so none was compared.", "r²SCAN+rVV10 can give a metal moments that are too large, or that the real one lacks, and can choose the wrong order."], "caution": "Some of these results are doubtful; see the notes after them.", "structure": {"cell": {"a": 4.9, "c": 16.203}, "sites": [["Sr", "4c", 0, 0.5, 0], ["Sr", "4e", 0, 0, 0.171], ["As", "4e", 0, 0, 0.3639], ["N", "2a", 0, 0, 0]], "relaxed_in": "r²SCAN+rVV10", "before_relaxation": {"source": "a calculated one from the Alexandria database", "space_group": "I4/mmm", "cell": {"a": 4.972, "c": 16.278}, "sites": [["Sr", "4c", 0, 0.5, 0], ["Sr", "4e", 0, 0, 0.1701], ["As", "4e", 0, 0, 0.364], ["N", "2a", 0, 0, 0]]}}, "values": {"formation_energy_eV_per_atom": -1.136, "energy_above_hull_meV_per_atom": 75, "cohesive_energy_eV_per_atom": 3.81, "band_gap_eV": 0.0, "states_at_fermi_level_per_eV_per_atom": 0.48, "unenhanced_sommerfeld_coefficient_mJ_per_K2_per_mol_of_atoms": 1.13, "density_g_per_cm3": 4.39, "volume_Å3_per_atom": 27.79, "magnetic_order": "ferromagnetic", "kind_of_order_is_decided_in_this_method": false, "net_moment_μB_per_formula_unit": 0.57, "dimensions_of_bonding": 3, "is_polar": false, "nearest_neighbours_Å": {"Sr–N": 2.45, "Sr–As": 3.13}, "neighbours": {"Sr1": "2 N at 2.45 Å (180° apart) and 4 As at 3.30 Å [SrN₂As₄ octahedron, angles 84 to 96°]", "Sr2": "1 N at 2.77 Å and 5 As (1 at 3.13 and 4 at 3.51 Å) [SrNAs₅ octahedron, uneven bonds, angles 81 to 99°]", "As": "9 Sr (1 at 3.13, 4 at 3.30 and 4 at 3.51 Å)", "N": "6 Sr (4 at 2.45 and 2 at 2.77 Å)"}, "shortest_distances_of_other_pairs_Å": {"Sr–Sr": 3.47}, "lowest_mixture_of_other_formulas": [{"formula": "Sr3As2", "space_group": "Pnma", "share_of_atoms": 0.536, "formation_energy_eV_per_atom": -1.357, "structure_is_by_analogy": true}, {"formula": "Sr3AsN", "space_group": "Pnma", "share_of_atoms": 0.357, "formation_energy_eV_per_atom": -1.138, "structure_is_by_analogy": true}, {"formula": "SrN2", "space_group": "I4/mmm", "share_of_atoms": 0.107, "formation_energy_eV_per_atom": -0.73, "structure_is_from": "the Materials Project"}], "energy_above_that_mixture_meV_per_atom": 75}, "notes_on_the_results": {"notes": ["Through its 4 As and 2 N, Sr1 shares faces with 8 Sr, edges with 2 Sr, and corners with 14 Sr (Sr–N/As–Sr 129 to 180°). Through its 5 As and 1 N, Sr2 shares faces with 4 Sr, edges with 8 Sr, and corners with 17 Sr (Sr–N/As–Sr 129 to 180°).", "The magnetic order is undecided, since the lowest states are too close to rank with confidence."], "on_the_method": {"known_error": "On compounds with a large volume per atom in our tests, it missed measured formation enthalpies by 0.06 eV per atom and volumes by 1.7% on average. Its competing phases and elements may have used any of our builds. Put on one zero, their energies agreed within 0.13 meV per atom in nine of ten, but about one magnetic run in fifty ended in another state."}}, "run_times": {"relaxation_and_ground_state": ["The learned potential PET-MAD, first guess at the structure, which DFT may not use (7 atoms): 13 s on 4 vCPUs (AMD EPYC).", "r²SCAN+rVV10 single point, 5 runs (7 atoms): from 8 s (75 k-points, spin-polarised) to 17 s (288 k-points, spin-polarised, light settings) on 4 vCPUs (AMD EPYC), summing to 60 s.", "r²SCAN+rVV10 single point, 10 runs (spin-polarised): from 8 s (7 atoms, 8×8×8 k-mesh, light settings) to 55 s (28 atoms, 144 k-points) on 16 vCPUs (AMD EPYC), summing to 3.2 min.", "r²SCAN+rVV10 relaxation, 2 runs (spin-polarised, 5 steps): 12 s (7 atoms, 243 k-points) and 36 s (28 atoms, 54 k-points) on 16 vCPUs (AMD EPYC).", "r²SCAN+rVV10 single point with band energies (7 atoms, 576 k-points, bands at 127 k-points, spin-polarised): 15 s on 16 vCPUs (AMD EPYC).", "Together these used 73 vCPU-minutes."]}}